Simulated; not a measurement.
{"title": "FNO breaking the Si–N back bond of (*N)₂SiF₂, on β-Si₃N₄(0001) with 6.0 NH₂ and 6.0 NH per nm² (after 1 HF)", "sort": "cleavage of a back bond", "process": "chemical etching, by neutral molecules or atoms in a vacuum, with no ions, light or solvent", "equation": "(*N)₂SiF₂ + FNO(g) → (*N)SiF₃ + *N(NO)", "notation": "A star marks an atom that is bound to the rest of the solid, a dot a dangling bond, and (g) one molecule or atom in the gas.", "surface": "β-Si₃N₄(0001) with 6.0 NH₂ and 6.0 NH per nm². On the reacting Si atom, F took the place of NH₂. The surface had already been through (*N)₂(*NH)SiF + HF(g) → (*N)₂SiF₂···*NH₂. Each earlier step gave the lowest such product that a search found, whatever its barrier. The reacting atom also has a dative bond to *NH₂, which the step's equation leaves out.", "molecules": ["FNO, nitrosyl fluoride"], "series": [{"series": "A molecule breaks one of a surface atom's bonds (the proton's relay: none; the surface: β-Si₃N₄(0001) with 6.0 NH₂ and 6.0 NH per nm²; the site: 1; the bond: to *N (a back bond); the atom's end groups: F₂; the atom's bonds to the solid: 2; the earlier steps: 1 × HF)", "what_changes": "the etchant", "here": "FNO"}, {"series": "A molecule breaks one of a surface atom's bonds (the etchant: FNO; the proton's relay: none; the atom's end groups: F₂; the atom's bonds to the solid: 2; the earlier steps: 1 × HF; the kind of bond: one to the solid)", "what_changes": "the surface and its site", "here": "β-Si₃N₄(0001) with 6.0 NH₂ and 6.0 NH per nm²; site 1; (*N)₂SiF₂; bond to *N (a back bond)"}, {"series": "A molecule breaks one of a surface atom's bonds (the etchant: FNO; the proton's relay: none; the surface: β-Si₃N₄(0001) with 6.0 NH₂ and 6.0 NH per nm²; the site: 1; the atom's end groups at first: F; the kind of bond: one to the solid; the earlier steps' gas: HF)", "what_changes": "the number of earlier steps on that atom", "here": "1, (*N)₂SiF₂, bond to *N (a back bond)"}], "method": {"slab": "The slab was cut from the bulk crystal, with five atomic planes. Its lowest layers are held at the bulk's places, and their cut bonds are capped with H. Its top was annealed with the learned potential PET-MAD-S 1.6, and r²SCAN+rVV10 then chose among several forms. For this record DFT relaxed all but the 60 held atoms of the slab's 159 (Si₄₅N₆₈H₄₄F₂), in a periodic cell of 13.16 by 13.16 Å at 120° (1.50 nm²) that is 25 Å high.", "dft": "Plane-wave PAW DFT, with a cutoff of 570 eV (around which the plane waves fade out), the Γ point alone, Gaussian smearing of 0.01 eV and a dipole correction. Each gas is one molecule in a box, at the same cutoff. Structures were converged on r²SCAN+rVV10's own forces, to 0.03 eV/Å unless a doubt says otherwise, by our optimiser, in which a learned potential only chooses the next point. Each energy is then a single point with a search for lower electronic states, magnetic ones included. The values in HSE06-D3(BJ), rev-vdW-DF2 and RPBE are such single points on r²SCAN+rVV10's structures, and not those methods' own minima or saddles. RPBE has no dispersion term, so can put a state that dispersion binds, as it does a large adsorbed molecule, far too high.", "search": "Paths were searched with the potential PET-MAD (PET-MAD-S 1.6, learned from r²SCAN without spin), with D3(BJ) added. From 2 choices of reacting atoms it relaxed 153 poses with the bonds half made, tried to climb from 3 of them to saddles, and drove the bonds from 16 other starts, and found 6 paths, repeats included. 4 of the lowest paths were then tried in DFT. The record gives one that runs downhill from the gas if there is one, and otherwise the lowest, preferring those without side reactions. Each saddle has a negative curvature in DFT, and was followed down on both sides. A lower path, or another reaction altogether, may exist. Any barrier between the gas and the path's start wasn't searched for in DFT. Beside those counts, a second search from 23 new starts, with another learned potential, offered DFT two further paths. Paths that begin after some other reaction were refused. That was so for 1 of the first search's tries, so another reaction may come first. The lowest product was also sought by a second search, from new starts.", "zero_point_terms": "They are harmonic, from the vibrations of 14 atoms at and around the reacting bonds, with all the others held.", "warnings": "The optimiser's points go through the program's interface for dynamics, which can warn of a trajectory's energy whenever the search jumps to an unrelated structure. A real change of electronic state at a given structure shows against its single point, and is then listed as a doubt."}, "known_errors": ["Where 17 saddles from the same search were set against experiments, mostly for small molecules on silicon and metals, r²SCAN+rVV10's energy from the gas was off by 0.38 eV on average (70% of their mean size), and too low in 16. Against seven measured activation energies of eliminations from silanes, halodisilanes and germanes in the gas, r²SCAN+rVV10 with zero-point terms was off by 0.18 eV on average (8%), and missed our mark on the changes between like reactions (0.28 eV off, or about 100% of their mean size). On those molecules ωB97M-V (7%) and CCSD(T) (5%) met our marks. The highest step of one atom's removal didn't predict the measured activation energies of eight whole etches of Si and SiO₂, and missed our mark. Three of those, all by halogens or their atoms, had a stage for which no path to a stable product was found, and the other five were off by 0.8 eV on average (about 80%).", "In a random 44 steps with a whole barrier, a harder search from another seed moved that by a mean 0.04 eV (3%), and lowered no highest saddle by over 0.05 eV, but in two it found only a barrier 0.3 or 0.5 eV (5 or 48%) higher. Of eight with a partial or stray path, it lowered one by 1.05 eV (75% of those barriers' mean). Of 11 with no barrier, it gave a saddle in one. ", "Energies are electronic ones, extrapolated to no smearing, with no zero-point, thermal or entropy terms and no spin–orbit coupling. They hold for this slab and coverage, and the slab's size wasn't varied for this case.", "A surface that earlier steps prepared may not be in its lowest form. "], "doubts": ["In this step both of the molecule's halves form new bonds. A step in which one atom is taken and the rest escapes as a radical wasn't searched, and may be easier.", "The crystal's own narrow channels run straight through the slab, to its held back."], "reacting_bonds": {"mechanism_searched": "The reacting Si atom gains F, and the N atom from which it parts gains NO.", "site_and_mechanism": "directly", "bonds_to_form": ["Si85–F160", "N94–N161"], "bonds_to_break": ["F160–N161", "Si85–N94"]}, "outcome": "Two saddles were found on the path.", "values": [{"quantity": "barrier", "definition": "The energy of saddle 2 less that of the adsorbed complex. It's the path's largest rise from a minimum to a later saddle. The path itself starts 0.15 eV above the latter, and no barrier between those two was calculated. Each method takes its own largest such value, among the sound states that it calculated, so in HSE06-D3(BJ) it's from the adsorbed complex to saddle 1.", "eV": {"r²SCAN+rVV10": 0.46, "HSE06-D3(BJ)": 0.74, "rev-vdW-DF2": 0.6, "RPBE": 1.31}, "agreement": "The slab's 3 methods with dispersion span 0.28 eV, or 61% of r²SCAN+rVV10's value.", "zero_point_term_to_add_eV": {"r²SCAN+rVV10": 0.02}}, {"quantity": "saddle's energy from the gas", "definition": "The energy of saddle 2 less that of the reactants apart. It's negative where the saddle lies below the gas's level. Each method takes its own largest such value, among the sound states that it calculated, so in HSE06-D3(BJ) it's from the reactants apart to saddle 1.", "eV": {"r²SCAN+rVV10": -0.02, "HSE06-D3(BJ)": 0.41, "rev-vdW-DF2": 0.19, "RPBE": 1.28}, "agreement": "The slab's 3 methods with dispersion lie on both sides of zero, and span 0.43 eV.", "zero_point_term_to_add_eV": {"r²SCAN+rVV10": 0.05}}, {"quantity": "reverse barrier", "definition": "The energy of saddle 2 less that of the path's end. It's the largest such rise on the way back from the path's end. Each method takes its own largest such value, among the sound states that it calculated, so in HSE06-D3(BJ) it's from the path's end to saddle 1.", "eV": {"r²SCAN+rVV10": 0.81, "HSE06-D3(BJ)": 1.14, "rev-vdW-DF2": 0.72, "RPBE": 0.55}, "agreement": "The slab's 3 methods with dispersion span 0.42 eV, or 52% of r²SCAN+rVV10's value.", "zero_point_term_to_add_eV": {"r²SCAN+rVV10": -0.05}}, {"quantity": "largest rise", "definition": "Each method's own largest rise from one state to a later one, between the reactants and the products, among the states that it calculated. In r²SCAN+rVV10 it's from the adsorbed complex to saddle 2.", "eV": {"r²SCAN+rVV10": 0.46, "HSE06-D3(BJ)": 0.74, "rev-vdW-DF2": 0.6, "RPBE": 1.31}, "agreement": "The slab's 3 methods with dispersion span 0.28 eV, or 61% of r²SCAN+rVV10's value.", "zero_point_term_to_add_eV": {"r²SCAN+rVV10": 0.02}}, {"quantity": "adsorption energy", "definition": "The energy of the adsorbed complex less that of the reactants apart. It's negative where the gas binds, before it reacts. Only places near the reacting sites were searched.", "eV": {"r²SCAN+rVV10": -0.48, "HSE06-D3(BJ)": -0.33, "rev-vdW-DF2": -0.41, "RPBE": -0.03}, "agreement": "The slab's 3 methods with dispersion agree on the sign, and span 0.15 eV, or 31% of r²SCAN+rVV10's value.", "zero_point_term_to_add_eV": {"r²SCAN+rVV10": 0.03}}, {"quantity": "reaction energy", "definition": "The energy of the path's end less that of the reactants apart. It's negative where the step releases energy. The product is the minimum in which this path ends, and may not be the lowest.", "eV": {"r²SCAN+rVV10": -0.83, "HSE06-D3(BJ)": -0.73, "rev-vdW-DF2": -0.53, "RPBE": 0.73}, "agreement": "The slab's 3 methods with dispersion agree on the sign, and span 0.30 eV, or 36% of r²SCAN+rVV10's value. RPBE, without dispersion, has the opposite sign to r²SCAN+rVV10.", "zero_point_term_to_add_eV": {"r²SCAN+rVV10": 0.1}}, {"quantity": "reaction energy to the lowest product found", "definition": "The same equation's energy, to the lowest product of a separate search over sites and conformers, which a learned potential proposed and DFT relaxed. No path to that product was calculated. This case's series take this value. Its route or site: directly. In it N79 is bonded to N161, Si43 and Si67; Si85 is bonded to F160, F157, F158, N94 and O162; F160 is bonded to Si85; N161 is bonded to O162 and N79. The lowest product also has Si85–N99 parted, which its energy includes.", "eV": {"r²SCAN+rVV10": -0.9, "HSE06-D3(BJ)": -0.69, "rev-vdW-DF2": -0.63, "RPBE": 0.15}, "agreement": "The slab's 3 methods with dispersion agree on the sign, and span 0.27 eV, or 30% of r²SCAN+rVV10's value. RPBE, without dispersion, has the opposite sign to r²SCAN+rVV10."}], "rate_constants": {"about": "log₁₀ of rates in s⁻¹ over one saddle at one site, by harmonic transition-state theory. Each takes its method's energies, and r²SCAN+rVV10's quantum vibrations of the atoms that the zero-point terms cover, with those under 50 cm⁻¹ raised to that. The spread is that of the methods with dispersion. It isn't the whole error, since tunnelling, other paths, anharmonic motion and the other atoms' entropy are left out. None is given where a barrier is too low for the theory, or from a molecule that the method binds by under 3kT. They haven't been checked against measurements, and aren't rates of growth or etching.", "tables": [{"of": "From the gas over saddle 2. It's for a free site and an ideal gas at 1 Torr, and holds while adsorbed molecules mostly desorb again. None is given where they would mostly fill the site. In HSE06-D3(BJ) another of the path's rises is larger, so there the step can be slower than this.", "rates": [{"celsius": 25, "log10_per_second": {"r²SCAN+rVV10": -0.9, "HSE06-D3(BJ)": -6.4, "rev-vdW-DF2": -4.4, "RPBE": -22.9}, "spread_in_decades": 5.5}, {"celsius": 250, "log10_per_second": {"r²SCAN+rVV10": -0.6, "HSE06-D3(BJ)": -3.8, "rev-vdW-DF2": -2.6, "RPBE": -13.2}, "spread_in_decades": 3.2}, {"celsius": 600, "log10_per_second": {"r²SCAN+rVV10": -0.3, "HSE06-D3(BJ)": -2.2, "rev-vdW-DF2": -1.5, "RPBE": -7.8}, "spread_in_decades": 1.9}]}, {"of": "From the adsorbed complex over saddle 2. The molecule can desorb instead, so this doesn't rank gases by how readily they react. In HSE06-D3(BJ) another of the path's rises is larger, so there the step can be slower than this.", "rates": [{"celsius": 25, "log10_per_second": {"r²SCAN+rVV10": 2.6, "HSE06-D3(BJ)": -0.4, "rev-vdW-DF2": 0.2, "RPBE": null}, "spread_in_decades": 3.0}, {"celsius": 250, "log10_per_second": {"r²SCAN+rVV10": 5.9, "HSE06-D3(BJ)": 4.2, "rev-vdW-DF2": 4.6, "RPBE": null}, "spread_in_decades": 1.7}, {"celsius": 600, "log10_per_second": {"r²SCAN+rVV10": 7.7, "HSE06-D3(BJ)": 6.6, "rev-vdW-DF2": 6.9, "RPBE": null}, "spread_in_decades": 1.1}]}, {"of": "Backwards from the path's end over saddle 2. In HSE06-D3(BJ) another of the path's rises is larger, so there the step can be slower than this.", "rates": [{"celsius": 25, "log10_per_second": {"r²SCAN+rVV10": -0.3, "HSE06-D3(BJ)": -4.0, "rev-vdW-DF2": 1.3, "RPBE": 4.2}, "spread_in_decades": 5.3}, {"celsius": 250, "log10_per_second": {"r²SCAN+rVV10": 5.4, "HSE06-D3(BJ)": 3.3, "rev-vdW-DF2": 6.3, "RPBE": 8.0}, "spread_in_decades": 3.0}, {"celsius": 600, "log10_per_second": {"r²SCAN+rVV10": 8.4, "HSE06-D3(BJ)": 7.2, "rev-vdW-DF2": 9.0, "RPBE": 10.0}, "spread_in_decades": 1.8}]}]}, "states": {"about": "All of these are r²SCAN+rVV10's, unless a key names another method. An atom's number is its place in the cell, and a bonded neighbour is any atom within about 1.3 times the sum of the covalent radii, which at a saddle can be a mere contact. Energies count from the surface before the step, with any arriving gas far away. An imaginary wavenumber is from DFT's curvature along a direction that the optimiser's model gave, so its size is a lower limit. Stiff vibrations are the harmonic ones above 1300 cm⁻¹, of the atoms around the reacting bonds alone. A slab's gap and edges are those of the whole thin slab at its k-points, surface states and underside included, so they aren't the material's own. Where a molecule has no bound empty level, its LUMO is a state of its box. The dipole is the whole cell's, and is positive where its positive end is on top.", "in_order": [{"state": "the surface before the step", "is": "a minimum", "lengths_Å": {"Si85–N94": 1.73}, "stiff_vibrations_per_cm": [1310, 1628, 2920, 3137], "bonded_neighbours_Å": {"Si85": "F157 1.67, F158 1.70, N94 1.73, N79 1.83, N99 1.89", "N94": "Si91 1.73, Si85 1.73, Si88 1.73"}, "bader_charges_e": {"Si85": 3.28, "N94": -2.4}, "gap_eV": {"r²SCAN+rVV10": 3.89, "HSE06-D3(BJ)": 4.43}, "band_edges_from_the_vacuum_eV": {"r²SCAN+rVV10": {"highest_filled": -4.59, "lowest_empty": -0.7}, "HSE06-D3(BJ)": {"highest_filled": -5.19, "lowest_empty": -0.77}}, "dipole_e_Å": 0.47}, {"state": "the arriving gas", "is": "a molecule of NOF", "lengths_Å": {"F160–N161": 1.54}, "stiff_vibrations_per_cm": [1940], "bonded_neighbours_Å": {"F160": "N161 1.54", "N161": "O162 1.13, F160 1.54"}, "bader_charges_e": {"F160": -0.39, "N161": 0.81}, "homo_lumo_gap_eV": {"r²SCAN+rVV10": 4.05, "HSE06-D3(BJ)": 5.61}}, {"state": "the adsorbed complex", "is": "a minimum off the path, the lowest that was found with the gas whole, which may lie at another site", "energy_eV": -0.48, "lengths_Å": {"F160–N161": 1.65, "F160–H146": 1.96, "N161–F158": 2.47}, "stiff_vibrations_per_cm": [1325, 1625, 2014, 2801, 3119], "bonded_neighbours_Å": {"H146": "N140 1.02", "F158": "Si85 1.73", "F160": "N161 1.65", "N161": "O162 1.11, F160 1.65"}, "bader_charges_e": {"H146": 0.45, "F158": -0.86, "F160": -0.49, "N161": 0.88, "sum over the atoms from the gas": -0.04}, "gap_eV": {"r²SCAN+rVV10": 0.59, "HSE06-D3(BJ)": 1.81}, "dipole_e_Å": 0.51}, {"state": "the path's start", "is": "a minimum", "energy_eV": -0.33, "lengths_Å": {"Si85–F160": 3.21, "N94–N161": 4.1, "F160–N161": 1.6, "Si85–N94": 1.79}}, {"state": "saddle 1", "is": "a saddle", "energy_eV": -0.07, "lengths_Å": {"Si85–F160": 2.19, "N94–N161": 2.36, "F160–N161": 1.8, "Si85–N94": 1.9}, "angles_deg": {"N161–F160–Si85": 97, "N94–Si85–F160": 82, "F160–N161–N94": 79, "Si85–N94–N161": 89}, "imaginary_wavenumber_per_cm": 124, "stiff_vibrations_per_cm": [1651, 1933, 3080, 3185], "bonded_neighbours_Å": {"Si85": "F157 1.67, F158 1.69, F160 2.19, N79 1.80, N99 1.86, N94 1.90", "N94": "Si91 1.78, Si88 1.78, Si85 1.90", "F160": "Si85 2.19", "N161": "O162 1.12"}, "bader_charges_e": {"Si85": 3.29, "N94": -2.13, "F160": -0.61, "N161": 0.74, "sum over the atoms from the gas": -0.32}, "gap_eV": {"r²SCAN+rVV10": 1.02, "HSE06-D3(BJ)": 1.92}, "dipole_e_Å": 0.43}, {"state": "intermediate 1", "is": "a minimum", "energy_eV": -0.13, "lengths_Å": {"Si85–F160": 1.82, "N94–N161": 2.13, "F160–N161": 2.02, "Si85–N94": 1.97}}, {"state": "saddle 2", "is": "a saddle", "energy_eV": -0.02, "lengths_Å": {"Si85–F160": 1.72, "N94–N161": 1.72, "F160–N161": 2.23, "Si85–N94": 2.31}, "angles_deg": {"N161–F160–Si85": 95, "N94–Si85–F160": 82, "F160–N161–N94": 84, "Si85–N94–N161": 92}, "imaginary_wavenumber_per_cm": 136, "stiff_vibrations_per_cm": [1316, 1643, 1776, 2963, 3227], "bonded_neighbours_Å": {"Si85": "F158 1.65, F157 1.67, F160 1.72, N99 1.84, N79 1.86, N94 2.31", "N94": "N161 1.72, Si91 1.81, Si88 1.82, Si85 2.31", "F160": "Si85 1.72", "N161": "O162 1.15, N94 1.72"}, "bader_charges_e": {"Si85": 3.29, "N94": -1.71, "F160": -0.84, "N161": 0.53, "sum over the atoms from the gas": -0.77}, "gap_eV": {"r²SCAN+rVV10": 1.43, "HSE06-D3(BJ)": 2.67}, "dipole_e_Å": 0.3}, {"state": "the path's end", "is": "a minimum", "energy_eV": -0.83, "lengths_Å": {"Si85–F160": 1.68, "N94–N161": 1.36, "F160–N161": 3.86, "Si85–N94": 3.59}, "stiff_vibrations_per_cm": [1507, 1560, 3399, 3457], "bonded_neighbours_Å": {"Si85": "F157 1.65, F158 1.65, F160 1.68, N79 1.85, N99 1.91, N103 2.00", "N94": "N161 1.36, Si91 1.80, Si88 1.84", "F160": "Si85 1.68", "N161": "O162 1.22, N94 1.36"}, "bader_charges_e": {"Si85": 3.33, "N94": -1.38, "F160": -0.88, "N161": 0.3, "sum over the atoms from the gas": -1.13}, "gap_eV": {"r²SCAN+rVV10": 2.94, "HSE06-D3(BJ)": 4.18}, "dipole_e_Å": 0.13, "other_bonds_since_the_reactants": "Si85–N103 formed"}]}, "structures": {"about": "Positions in Å of the reacting groups and the atoms that hold them, with the vacuum along +z. The minima and saddles are r²SCAN+rVV10's. The slab is periodic in its plane, so two bonded atoms may be printed a cell apart.", "the path's start": "N79 1.91 1.34 11.61; Si85 1.50 2.02 13.18; Si88 3.83 3.99 13.01; Si91 1.16 5.13 13.01; N94 2.12 3.70 13.17; N99 -0.28 2.61 13.00; N103 2.26 -1.13 12.93; F157 2.68 1.54 14.29; F158 0.66 0.73 13.94; F160 0.52 2.64 16.18; N161 1.62 1.57 16.64; O162 1.16 0.55 16.65", "saddle 1": "N79 1.89 1.35 11.63; Si85 1.40 1.93 13.27; Si88 3.87 3.99 13.02; Si91 1.15 5.13 13.04; N94 2.13 3.68 13.30; N99 -0.31 2.61 12.99; N103 2.30 -1.16 12.92; F157 2.66 1.33 14.19; F158 0.53 0.56 13.76; F160 0.76 2.49 15.29; N161 2.12 3.61 15.66; O162 2.93 3.00 16.14", "saddle 2": "N79 1.85 1.34 11.66; Si85 1.23 1.68 13.38; Si88 3.95 4.02 13.04; Si91 1.15 5.19 13.06; N94 2.20 3.77 13.47; N99 -0.33 2.56 12.96; N103 2.34 -1.22 12.88; F157 2.63 1.11 14.09; F158 0.34 0.29 13.53; F160 0.76 2.11 14.98; N161 2.23 3.77 15.19; O162 3.09 3.15 15.63", "the path's end": "N79 1.96 1.26 11.52; Si85 1.03 0.78 13.05; Si88 4.01 4.10 13.10; Si91 1.09 5.39 13.14; N94 2.25 4.11 13.64; N99 -0.05 2.34 12.93; N103 2.06 -0.93 12.92; F157 2.23 1.33 14.03; F158 -0.08 0.01 12.10; F160 0.24 0.29 14.44; N161 2.00 3.68 14.91; O162 2.94 3.20 15.52"}, "run_times": ["r²SCAN+rVV10 relaxation, with the learned potential PET-MAD choosing the steps, 13 runs (157 to 162 atoms): 32 to 266 s each on 16 vCPUs (AMD EPYC, AMD EPYC 9755, Intel Xeon, Intel Xeon Platinum 8488C).", "r²SCAN+rVV10 single point, with a search for lower electronic states, 18 runs (157 to 162 atoms): 48 to 207 s each on 16 vCPUs (AMD EPYC, Intel Xeon).", "search for the lowest product with the learned potential PET-MAD and D3(BJ), 5 runs (159 to 162 atoms): 512 to 1,241 s each on 16 vCPUs (AMD EPYC).", "r²SCAN+rVV10 relaxation of a molecule in the DFT code, with the learned potential PET-MAD choosing the steps, 2 runs (2 to 3 atoms): 11 to 26 s each on 8 vCPUs (AMD EPYC).", "r²SCAN+rVV10 single point of a molecule in the DFT code, with a search for lower electronic states, 2 runs (2 to 3 atoms): 17 to 22 s each on 8 vCPUs (AMD EPYC).", "relaxations with the learned potential PET-MAD and D3(BJ) (159 atoms): 1,196 s on 8 vCPUs (AMD EPYC).", "search for the step's paths with the learned potential PET-MAD and D3(BJ) (162 atoms): 7,652 s on 16 vCPUs (AMD EPYC).", "starts for a second search with the learned potential PET-MAD and D3(BJ) (162 atoms): 431 s on 8 vCPUs (Intel Xeon).", "searches for saddles and their ends with a learned potential, and not DFT (162 atoms): 306 s on one shared H100.", "single points on a second search's paths with the learned potential PET-MAD and D3(BJ) (162 atoms): 121 s on 4 vCPUs (Intel Xeon).", "r²SCAN+rVV10 search for saddles and their ends in the DFT code, with the learned potential PET-MAD choosing the steps (162 atoms): 3,530 s on 16 vCPUs (AMD EPYC 9755).", "first guesses at the step's saddles with the learned potential PET-MAD and D3(BJ) (162 atoms): 707 s on 16 vCPUs (AMD EPYC).", "relaxations with a learned potential, and not DFT (162 atoms): 44 s on one shared H100.", "checks of the proposed structures with the learned potential PET-MAD and D3(BJ) (162 atoms): 35 s on 8 vCPUs (AMD EPYC).", "rev-vdW-DF2 single point, with a search for lower electronic states, 2 runs (159 to 162 atoms): 32 to 121 s each on 16 vCPUs (AMD EPYC, Intel Xeon).", "RPBE single point, with a search for lower electronic states, 2 runs (159 to 162 atoms): 24 to 38 s each on 16 vCPUs (AMD EPYC).", "HSE06-D3(BJ) single point, with a search for lower electronic states (162 atoms): 241 s on 16 vCPUs (AMD EPYC).", "ωB97M-V single point, with a search for lower electronic states (162 atoms): 666 s on 16 vCPUs (AMD EPYC).", "rev-vdW-DF2 single point of a molecule in the DFT code, with a search for lower electronic states (3 atoms): 15 s on 8 vCPUs (AMD EPYC).", "RPBE single point of a molecule in the DFT code, with a search for lower electronic states (3 atoms): 7 s on 8 vCPUs (AMD EPYC).", "HSE06-D3(BJ) single point of a molecule in the DFT code, with a search for lower electronic states (3 atoms): 19 s on 8 vCPUs (AMD EPYC).", "HSE06-D3(BJ) single point, with a search for lower electronic states (159 atoms): 19 s on one H200.", "rev-vdW-DF2 single points on 4 structures in the DFT code, with a search for lower electronic states (162 atoms): 175 s on 16 vCPUs (AMD EPYC).", "RPBE single points on 4 structures in the DFT code, with a search for lower electronic states (162 atoms): 364 s on 16 vCPUs (Intel Xeon).", "HSE06-D3(BJ) single points on 4 structures in the DFT code, with a search for lower electronic states (162 atoms): 805 s on 16 vCPUs (AMD EPYC 9R45).", "r²SCAN+rVV10 force constants by finite differences in the DFT code, 5 runs (159 to 162 atoms): 1,019 to 1,571 s each on 16 vCPUs (AMD EPYC 9755, Intel Xeon 6975P-C, Intel Xeon Platinum 8488C).", "r²SCAN+rVV10 force constants by finite differences in the DFT code (3 atoms): 52 s on 8 vCPUs (AMD EPYC)."]}